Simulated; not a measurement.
{"formula": "CeCuOTe", "space_group": "P2_1/m", "property": "magnetic ordering temperature, exchange couplings and magnons", "method": {"name": "r²SCAN linear response, with a classical Monte Carlo", "program": "The DFT code and UppASD 6.0.2", "known_error": "Our tests had too few crystals with such spins to give its error."}, "notes": ["These values belong to the calculated collinear order, which may well not be the real one, and another order would have others.", "The spins are turned slightly, with all the electrons free to relax, and the energy is mapped on E = −Σ J e·e over pairs of unit vectors, so a positive J favours parallel spins.", "The response is on a k-mesh of 96 points, with 172 empty bands and a smearing of 0.05 eV.", "The Curie–Weiss temperature is much rougher than an ordering temperature, and can have the wrong sign where couplings compete.", "With the same couplings, quantum spins S would have mean-field and Curie–Weiss temperatures (S + 1)/S times as large as these classical ones.", "The remaining notes are on the crystal's structure and ground state.", "r²SCAN leaves the 4f electron of trivalent Ce at the Fermi level, which can make an insulator a metal. A partly filled 4f shell has several states in r²SCAN, and a calculation can end in one that is up to 0.1 eV per atom above the lowest.", "Beside the open 4f shell of trivalent Ce, Eu or Yb, the gap in r²SCAN usually opens at the 4f levels, and was 4 to 8 times too narrow in our tests on five oxides.", "r²SCAN can choose the wrong magnetic order, or give one to a crystal that really has none."], "caution": "Some of these results are doubtful; see the notes after them.", "values": {"curie_temperature_K": null}, "structure": {"cell": {"a": 4.149, "b": 4.136, "c": 9.338, "beta": 91.48}, "sites": [["Ce", "2e", 0.2372, 0.25, 0.3752], ["Cu", "2e", 0.7878, 0.25, 0.0011], ["O", "2e", 0.7503, 0.25, 0.4983], ["Te", "2e", 0.2685, 0.25, 0.8245]], "relaxed_in": "r²SCAN", "starting_structure": "a calculated one from the Materials Project"}, "ground_state": {"method": "r²SCAN", "program": "dft", "energy_above_hull_meV_per_atom": 14, "magnetic_order": "ferromagnetic", "kind_of_order_is_decided_in_this_method": false}, "notes_on_the_results": {"notes": ["Because of the f moments of Ce, none of the figures below is given as a value.", "In this calculation it is an insulator, with a gap of 0.42 eV. That is judged on a k-mesh, between whose points so narrow a gap may close. Its spins are Ce 1.00 μB, with what they induce around them. Spin–orbit coupling is left out, and the functional describes the f moments of Ce badly, so what follows may be far from the truth.", "The chief couplings in meV, each with the first atom's number of such neighbours: Ce–Ce +0.36 (2 at 3.72 Å), +0.45 (2 at 3.77 Å), +0.41 (2 at 4.14 Å), +0.01 (2 at 4.14 Å), −0.02 (2 at 7.68 Å).", "All of one atom's couplings add up to: Ce +2.57 meV. The model fades them out between 7 and 14 Å, and each sum is of the faded ones, though the chief couplings are given whole.", "In the model this order is stable against every small turn, so no spiral, canting or other order lies lower.", "In a classical Monte Carlo (UppASD) it orders at 6.2 K, against 9.9 K in mean field. The Curie–Weiss temperature is +9.9 K for these classical spins.", "Magnons, by UppASD's linear spin-wave theory without anisotropy: their band is 7.7 meV wide, and the stiffness D of ħω = Dq² is 11 meV Å², the geometric mean of three principal values that run from 5.2 to 22. That is an exchange stiffness A of 0.05 pJ/m.", "In our tests this response put near neighbours' couplings up to about 4 meV too far in favour of the order that it started from. With couplings as weak as these, that can decide whether the order is stable, and raise its temperature and its magnons' energies and speeds.", "The remaining notes are on the crystal's structure and ground state.", "The crystal's relaxation began in space group P4/nmm with 8 atoms in the primitive cell, and didn't keep that symmetry.", "The magnetic order is undecided, since an order that lay near or below parallel spins in rougher runs has no final run on this structure."]}, "run_times": {"this_property": ["r²SCAN single point (16 atoms, 60 k-points, spin-polarised, light settings): 2.3 min on 16 vCPUs (AMD EPYC).", "r²SCAN single point with exchange couplings (16 atoms, 96 k-points, spin-polarised): 13 min on 16 vCPUs (AMD EPYC).", "UppASD, classical Heisenberg Monte Carlo temperature scan with the model's ground state and spin waves (4 spins and 300 couplings per cell, supercells of some thousands of spins): 18 s on 16 vCPUs (AMD EPYC).", "Together these used 4.2 vCPU-hours."]}}